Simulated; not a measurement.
{"formula": "La3Ni3Ga", "space_group": "Cmcm", "property": "plasma frequency and Fermi velocity", "method": {"name": "r²SCAN", "program": "The DFT code and BoltzTraP2 26.3.1", "known_error": "In our tests on 28 metals, its plasma frequencies missed the measured ones by 13% in the median and were mostly too high, most of all in the magnets Fe and FeSn, at 1.7 and 2.6 times the measured."}, "notes": ["BoltzTraP2 interpolated the bands from 949 irreducible k-points. The sums over the Fermi surface are at 300 K, without spin–orbit coupling. The plasma frequency is Drude's, unscreened. All electrons are taken to have one mean free path λ, which isn't calculated. Correlations that make electrons heavier are left out."], "values": {"plasma_frequency_eV": 2.7, "rms_fermi_velocity_1e5_m_per_s": 2.65, "resistivity_times_mean_free_path_1e-16_ohm_m2": 19.4, "lowest_plasma_frequency_eV": 2.35, "highest_plasma_frequency_eV": 3.14, "resistivity_times_mean_free_path_along_best_axis_1e-16_ohm_m2": 14.9, "resistivity_times_mean_free_path_along_worst_axis_1e-16_ohm_m2": 24.1}, "structure": {"cell": {"a": 4.172, "b": 10.425, "c": 13.641}, "sites": [["La", "4c", 0, -0.0003, 0.25], ["La", "8f", 0, 0.2795, 0.104], ["Ni", "4c", 0, 0.6906, 0.25], ["Ni", "8f", 0, 0.4325, 0.5841], ["Ga", "4a", 0, 0, 0]], "relaxed_in": "r²SCAN", "starting_structure": "a calculated one from the Alexandria database"}, "ground_state": {"method": "r²SCAN", "program": "dft", "energy_above_hull_meV_per_atom": 18, "magnetic_order": "none"}, "notes_on_the_results": {"notes": ["The plasma frequency is 3.14 eV along a, 2.56 along c and 2.35 along b, with a root mean square of 2.70. On their own k-mesh, these sums have 0.85 states per eV and atom at the Fermi level.", "The resistivity times λ is 14.9 × 10⁻¹⁶ Ω m² along a, 21.8 along c and 24.1 along b, with a harmonic mean of 19.4."]}, "run_times": {"this_property": ["r²SCAN single point with band energies, 8 runs (14 atoms, 160 k-points): from 18 s (bands at 60 k-points) to 51 s (bands at 350 k-points) on 16 vCPUs (AMD EPYC), summing to 5.2 min.", "BoltzTraP2, band interpolation and Boltzmann transport, 4 runs (14 atoms): from 3 s (8 bands, 60 irreducible k-points) to 7 s (9 bands, 949 irreducible k-points) on 4 vCPUs (AMD EPYC), summing to 17 s.", "Together these used 85 vCPU-minutes."]}}